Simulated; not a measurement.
{"defect": "a vacancy of N", "passivant": "H", "place": "1.4 Å into the amorphous Si₃N₄ from interface 2, the N face, (000-1), of GaN under Si₃N₄", "stack": "Si₃N₄ on the polar faces of GaN", "series": ["the passivants of one N vacancy (at N274, a vacancy of N) in a stack of Si₃N₄ on the polar faces of GaN, by the passivant", "H, at the vacancy that N274 leaves in a stack of Si₃N₄ on the polar faces of Al₀.₂₅Ga₀.₇₅N, and in stacks of the same bonding, by the channel's share of Al"], "model": "The clean cell has 292 atoms and is 11.5 × 11.5 Å in the plane. It repeats 12 Å of GaN and 11 Å of amorphous Si₃N₄, with no vacuum. In the plane the GaN has r²SCAN's lattice constant (a = 3.184 Å). The film is one small network of about 3.0 g/cm³, which stands in for the glass. 10% of its atoms are H, which its band edges and permittivity leave out. Interface 1 has 13 Ga–N bonds to the film. Interface 2 has seven N–Si bonds to the film, with three threefold N atoms left unbonded to it. Both faces' bonding was chosen by counting electrons, to fill every bond and to offset the crystal's polarisation. In r²SCAN the highest filled level, which lies mostly on N in the film, is 0.4 eV over the channel's valence edge. The cell has one twofold N atom, five fourfold N atoms and one fivefold Si atom. The cell is one of 48 networks that were annealed by switching bonds under a model of springs, with 21 H atoms on chosen sorts of site. The learned potential PET-MAD relaxed the lowest, and r²SCAN chose among eight for a low energy, a clean gap, a small field in the channel and a usual density. The cell was aged until 47 anneals and pushes with PET-MAD proposed nothing that r²SCAN put 0.01 eV lower. r²SCAN then relaxed its atoms and its period. A real interface has many local structures, and this is only one.", "method": "Plane-wave PAW DFT in our DFT code, with waves that fade out about a cutoff of 510 eV and end at 561, the one k-point (¼, ¼, ¼) and 0.01 eV of Gaussian smearing. The meta-GGA r²SCAN and the screened hybrid HSE06 each relaxed all the atoms, at a fixed lattice. The learned potential PET-MAD, which knows no charge, relaxed 72 starts of the bare defect and 86 with the passivant, and proposed their forms. Rough neutral single points, and then the relaxed states' orbitals, suggested which charges could be stable with the Fermi level between about 0.0 and 4.8 eV on HSE06's scale below. No charge past ±4 was tried, nor past ±2 in a cell that differs from the clean one only by an O atom or an added H. r²SCAN relaxed the likeliest forms, and any that were built by rule, with the charge +3, +2, +1, 0, −1 or −3 when bare and +4, +3, +2, +1, 0 or −2 with the passivant. In each charge that the bare defect or the passivated one held, it also relaxed any new form among the lowest two that another learned potential found from those forms and 32 or more distortions. For the bare and the passivated defect that search had two rounds, whose starts and forms are counted together, repeats included. The second had more and other distortions, and handed up to twice as many forms to r²SCAN. At the last, a form in which the passivant had left the vacancy also counted if its charge lay at either of them. Where the passivant lay over 1.2 Å above or below the vacancy, and the fitted dipole put the charge towards that, the model of the images was centred where that dipole was least, of five points from one to the other. At the last, one or more charges were also relaxed from the next charge's atoms. After that, each cell was started from the other's stable states, with the passivant taken out or put in as ions. HSE06 relaxed the lowest of them, and further starts. Each charge's lowest state was then solved again with a free spin and a search for lower electronic states. A charge counts only if it stays at the defect, and its periodic images are removed by this study's own solution of Komsa and Pasquarello's model for layered dielectrics. The single points are only of the charges that HSE06 holds. So small a cell can't show a shallow level. A layer's band edges are calculated apart, in the same functional on a k-mesh, and lined up by the potential at its inner atoms. They are the bulk material's, and lack a thin layer's confinement, though a monolayer's are those of the lone sheet. A crystal's have r²SCAN's shift from spin–orbit coupling, which nothing else has, and a glass's lie in the tails of its bands. No energy has vibrations or temperature.", "known_errors": "Against 10 measured activation energies of H₂'s reaction with dangling bonds and of the H's loss, with zero-point terms, HSE06 was 0.35 eV off on average (16% of their size). That missed our marks, but beat predicting no change between like cases. The others' mean misses were: HISS 0.36 eV (17%), r²SCAN 0.39 eV (18%). At the Si and Ge of a channel, its barriers counted from H₂ in the gas were on average 0.33 eV too low (21%), and its energies to free an H atom 0.48 eV too high (18%). Some of the measured barriers count from H₂ dissolved in the oxide, which could move that first error by 0.1 eV (6%) either way. Those are all in Si, SiGe, SiC or SiO₂, and no other material's, passivant's or step's energy was checked. r²SCAN's anharmonic X–H stretches were on average 2.6% from 12 measured ones, some of them on free surfaces. That failed our check, as it did no better between like cases than predicting no change. Against 10 measured levels of dangling bonds at Si and SiC under SiO₂, HSE06 was 0.58 eV off on average (28% of the gap). That failed our check, as it did no better between like cases than predicting no change. On Si its +1/0 levels were on average 0.31 eV too low (28%), and its 0/−1 levels 0.13 eV too high (12%). On SiC those of a C adatom over a second-layer C, which may not be the measured centre, were 2.01 eV too high (62%). On the hollow site, which was tried afterwards, its +1/0 level was 0.43 eV too low (13%), and its 0/−1 level 0.92 eV too high (28%). Against 46 measured levels of main-group defects in bulk crystals, placed in the middle of such stacks' channels, HSE06 gave a value for 43, and was 0.13 eV off on average (7% of the gap). That missed our marks, but beat predicting no change between like cases. Against 24 measured levels of transition metals placed likewise, HSE06 was 0.18 eV off on average (13% of the gap). That passed our check. Against 9 measured levels in insulators, which are less surely assigned, HSE06 gave a value for 7, and was 0.54 eV off on average (8% of the insulator's calculated gap), mostly too low. That missed our marks, but beat predicting no change between like cases. Against 36 measured valence offsets at insulators, HSE06 was 0.73 eV off on average (36% of their size), mostly too low. That missed our marks, but beat predicting no change between like cases. HSE06's isotropic hyperfine couplings were a median of 22% from 9 measured ones. That missed our marks, but beat predicting no change between like cases. This stack's HSE06 barrier for holes from amorphous Si₃N₄ into GaN, at its (0001) face, is 0.10 eV (23%) over the median of 4 laboratories' measurements, which span 1.6 eV. This stack's HSE06 barrier for holes from GaN into amorphous Si₃N₄, at its (000-1) face, is 0.51 eV (11% of the latter layer's calculated gap) under the median of 2 laboratories' measurements. At the nitride's K centre (a dangling bond on Si with three N behind it), HSE06 had the neutral's spin on that Si, as measured, at 6 of 6 sites, and the measured negative U at 2 of 6 sites (with no value at 1). The mean of its two levels was 1.22 eV too low (27% of the gap). This is no independent check. A 4×4 k-mesh moved r²SCAN's formation energies of seven defects by up to 0.03 eV (about 1%) in a stack on Si that is 12 Å wide, and a Si vacancy's by 0.18 eV (about 5%) in one of 11 Å. The search for forms had one round unless the method says two, and it can miss a lower one, above all in a glass. After one round, a harder search put some charge over 0.1 eV lower in r²SCAN in 18 of 70 random defects, by 0.55 eV on average (19% of those formation energies) and up to 1.3. After two, a third round did so in 8 of 50 others, by 0.47 eV on average (23% of those formation energies) and up to 1.0. A state with fewer than two unpaired electrons had our DFT code's light search for lower electronic states, and its standard one lowered none of 180 such states. In 139 defects, VASP's r²SCAN levels on the same structures differed by 0.02 eV on average (0.8% of the first layer's HSE06 gap). In 73 cases drawn at random, a wider search from another seed found a passivated form over 0.1 eV lower in r²SCAN for 21, by up to 3.44 eV (74% of its binding energy). In 69 cases, VASP's r²SCAN binding energy on the same structures differed by 0.03 eV on average (0.5%).", "notes": ["In HSE06's charge +2 the passivant has left the vacancy's neighbours, and bonds only to N1. The vacancy has itself moved or spread, so that charge's energies and levels include a rearrangement.", "In HSE06's charge +1 the passivant has left the vacancy's neighbours, and bonds only to N244. That charge's energies and levels are those of the open vacancy with the passivant beside it.", "In HSE06's charge 0 the passivant has left the vacancy's neighbours, and bonds only to N244. That charge's energies and levels are those of the open vacancy with the passivant beside it.", "This site's other passivants may count from the higher form, so their energies needn't compare with these.", "The lone interstitial: In HSE06's charge +1 it brings the new bonds N175–H293 and Si224–N239.", "In HSE06 the valence band of amorphous Si₃N₄ reaches into the gap of GaN, to 0.32 eV, so a level or a Fermi level under that lies in that band.", "At a level outside the gap of GaN, one of the two charges would in time give its carrier to those bands. It stays at the defect here, since this thin cell's gap is wider or its own atoms hold it.", "Bare: The defect may have further levels in its own layer's wider gap, since a charge whose orbital lies in the bands of GaN can't be kept on it here.", "With the passivant: The defect may have further levels in its own layer's wider gap, since a charge whose orbital lies in the bands of GaN can't be kept on it here.", "With the passivant: In charge +2 it lies 0.2 Å into the amorphous Si₃N₄ from interface 2, the N face, (000-1), of GaN under Si₃N₄.", "With the passivant: In charge +1 it lies 2.7 Å into the amorphous Si₃N₄ from interface 2, the N face, (000-1), of GaN under Si₃N₄.", "With the passivant: In charge 0 it lies 2.7 Å into the amorphous Si₃N₄ from interface 2, the N face, (000-1), of GaN under Si₃N₄.", "Bare: In charge +1, as in the passivated +2, N251 has passed from Si226 to Si192, and Si187 has bonded to Si226. The levels with +1 include that rebonding."], "conventions": "Edges, levels and orbitals count from each functional's own valence edge of GaN, where that layer comes nearest to the bare defect, though a lone interstitial inside that layer counts from the edge at its own place. A built-in field makes that edge vary with depth, which moves any energy that changes the charge. A binding energy is what it takes to remove the passivant, and a reaction energy is negative where passivation gives energy off. An energy at an edge or at mid-gap has the Fermi level there in GaN, and each defect in its lowest held charge. Atoms keep their numbers in the clean stack, added ones follow those, and z runs across the layers. Each near atom is at its periodic image nearest the defect, so a bond may cross the cell's edge. An IAO charge is an atom's charge in our DFT code's intrinsic atomic orbitals.", "band_edges_eV": {"HSE06": {"GaN": {"valence": 0.0, "conduction": 3.21}, "amorphous Si₃N₄": {"valence": 0.32, "conduction": 4.77}}, "HISS": {"GaN": {"valence": 0.0, "conduction": 4.06}, "amorphous Si₃N₄": {"valence": 0.25, "conduction": 5.53}}, "TASK": {"GaN": {"valence": 0.0, "conduction": 3.11}, "amorphous Si₃N₄": {"valence": 0.41, "conduction": 4.92}}, "r²SCAN": {"GaN": {"valence": 0.0, "conduction": 2.36}, "amorphous Si₃N₄": {"valence": 0.41, "conduction": 3.96}}, "G₀W₀ from HSE06, in the bulk crystal, on HSE06's scale, with no like correction to the defect's levels": {"known_error": "G₀W₀'s edges aren't shown to be better than the hybrids'. It has no vertex terms or vibrations, its gap of Si is 1.41 eV, or 26% over the 1.12 measured at room temperature, and a start from r²SCAN made seven crystals' gaps 6 to 15% narrower.", "GaN": {"valence": -0.8, "conduction": 3.11}}}, "binding_energy_eV": {"against a free H atom": {"with both in charge +1": {"HSE06": 1.3, "HISS": 1.18, "r²SCAN": 1.6}, "with both in charge 0": {"HSE06": 3.78, "HISS": 3.88, "r²SCAN": 3.75}, "at the valence edge": {"HSE06": 5.4, "HISS": 5.81, "r²SCAN": 4.84}, "at mid-gap": {"HSE06": 3.79, "HISS": 3.79, "r²SCAN": 3.66}, "at the conduction edge": {"HSE06": 2.77, "HISS": 2.41, "r²SCAN": 3.02}}, "against interstitial H, as found at one place 1.8 Å into the amorphous Si₃N₄": {"at the valence edge, where HSE06 gives that the charge +1": {"HSE06": -0.41, "r²SCAN": -0.38}, "at mid-gap, where HSE06 gives that the charge +1": {"HSE06": -0.41, "r²SCAN": -0.38}}}, "reaction_energy_at_mid-gap_eV": {"exchanging atoms with H₂ molecules": {"HSE06": -1.53, "HISS": -1.52, "r²SCAN": -1.32}}, "effect on the gap of GaN": {"bare, it has a deep level in the gap; with the passivant, it has a deep level in the gap, but in charge +2 and 0 the passivant has left the vacancy": ["HSE06", "HISS", "TASK", "r²SCAN"]}, "lowest_held_charges_as_the_Fermi_level_rises_through_that_gap": {"bare": {"HSE06": ["+1", "−1"], "HISS": ["+1", "−1"], "TASK": ["+1", "−1"], "r²SCAN": ["+1", "−1"]}, "passivated": {"HSE06": ["+2", "0"], "HISS": ["+2", "0"], "TASK": ["+2", "0"], "r²SCAN": ["+2", "0"]}}, "charge_transition_levels_eV": {"bare": {"+1/0, which are never the lowest together in HSE06": {"HSE06": 3.66, "HISS": 4.18, "TASK": 3.31, "r²SCAN": 2.89}, "+1/−1": {"HSE06": 2.93, "HISS": 3.38, "TASK": 2.52, "r²SCAN": 2.26}, "0/−1, which are never the lowest together in HSE06": {"HSE06": 2.2, "HISS": 2.58, "TASK": 1.74, "r²SCAN": 1.63}}, "passivated": {"+2/+1, which are never the lowest together in HSE06": {"HSE06": 4.1, "HISS": 4.64, "TASK": 3.6, "r²SCAN": 3.23}, "+2/0": {"HSE06": 2.64, "HISS": 3.06, "TASK": 2.22, "r²SCAN": 1.99}, "+1/0, which are never the lowest together in HSE06": {"HSE06": 1.17, "HISS": 1.48, "TASK": 0.84, "r²SCAN": 0.74}}}, "agreement_of_the_functionals": {"spread_of_the_binding_energy_at_mid-gap": "0.13 eV, or 3% of HSE06's binding energy", "all_give_the_reaction_with_the_elements_one_sign": true}, "bare_at_mid-gap_in_HSE06": [{"charge": "+1", "net_spin_moment_mu_B": 0, "atoms": [{"atom": "Si187", "bonds_angstrom": {"N251": 1.742, "N292": 1.754, "N258": 1.818, "Si226": 2.348}, "bond_angles_degrees": [103.4, 105.5, 109.2, 110.7, 113.0, 114.5], "iao_charge": 1.08, "iao_charge_in_the_clean_stack": 1.45}, {"atom": "Si192", "bonds_angstrom": {"N254": 1.719, "N251": 1.763, "N2": 1.768, "N244": 1.771}, "bond_angles_degrees": [85.8, 101.3, 112.2, 113.2, 114.4, 130.0], "iao_charge": 1.45, "iao_charge_in_the_clean_stack": 1.43}, {"atom": "Si188", "bonds_angstrom": {"N249": 1.67, "N259": 1.695, "N4": 1.751, "N7": 1.917}, "bond_angles_degrees": [95.0, 107.4, 108.0, 112.9, 116.3, 116.5], "iao_charge": 1.48, "iao_charge_in_the_clean_stack": 1.49}, {"atom": "Si226", "bonds_angstrom": {"N277": 1.697, "N179": 1.724, "N282": 1.8, "Si187": 2.348}, "bond_angles_degrees": [98.2, 100.8, 106.7, 114.5, 114.6, 122.5], "iao_charge": 1.13, "iao_charge_in_the_clean_stack": 1.49}, {"atom": "N251", "bonds_angstrom": {"Si187": 1.742, "Si192": 1.763, "Si221": 1.837}, "bond_angles_degrees": [88.0, 115.8, 128.8], "iao_charge": -1.06, "iao_charge_in_the_clean_stack": -1.05}], "distances_across_the_defect_angstrom": {"Si187–Si192": 2.97, "Si192–Si188": 4.93, "Si187–Si188": 4.98}, "new_bonds_angstrom": {"N7–Si188": 1.92, "Si187–Si226": 2.35, "Si192–N251": 1.76}, "broken_bonds_angstrom": {"Si226–N251": 3.35}, "largest_move_of_a_host_atom_angstrom": {"within 5 Å": 1.45, "beyond": 0.98}, "included_correction_for_periodic_images_eV": 0.1}], "passivated_in_HSE06": [{"charge": "+2", "net_spin_moment_mu_B": 0, "atoms": [{"atom": "H293", "bonds_angstrom": {"N1": 1.023}, "iao_charge": 0.31}, {"atom": "Si226", "bonds_angstrom": {"N277": 1.695, "N179": 1.722, "N282": 1.797, "Si187": 2.353}, "bond_angles_degrees": [97.9, 101.1, 106.0, 114.9, 114.9, 122.4], "iao_charge": 1.14, "iao_charge_in_the_clean_stack": 1.49}, {"atom": "N251", "bonds_angstrom": {"Si187": 1.77, "Si192": 1.776, "Si221": 1.858}, "bond_angles_degrees": [87.3, 113.9, 125.8], "iao_charge": -1.08, "iao_charge_in_the_clean_stack": -1.05}], "new_bonds_angstrom": {"N1–H293": 1.02, "N7–Si188": 1.91, "Si187–Si226": 2.35, "Si192–N251": 1.78}, "broken_bonds_angstrom": {"Si226–N251": 3.4}, "largest_move_of_a_host_atom_angstrom": {"within 5 Å": 1.45, "beyond": 1.0}, "included_correction_for_periodic_images_eV": 0.44, "near_atoms_angstrom": {"N244": [0.05, 0.09, 1.32], "Si221": [0.07, -1.67, 1.53], "N179": [-0.01, -0.8, -2.14], "Si219": [-0.86, 1.52, 1.65], "Si210": [0.36, 0.89, -2.22], "Si192": [1.78, 0.17, 1.66], "N279": [1.26, 1.95, -1.18], "N251": [1.86, -1.51, 1.07], "H180": [-1.0, -0.88, -2.3], "N257": [-1.33, 1.44, -1.87], "Si189": [-2.58, 1.1, -0.78], "N248": [-2.39, 1.5, 0.94], "Si187": [2.53, -1.65, -0.56], "N254": [2.5, 1.6, 1.07], "Si226": [0.85, -2.3, -2.08], "N246": [-0.13, 3.04, 1.13], "N258": [3.14, -0.06, -1.16], "N282": [-0.18, -3.75, -1.82], "N277": [1.65, -2.71, -3.51], "H293": [3.09, -2.64, 2.53], "N1": [3.12, -2.73, 3.55]}}, {"charge": "+1", "net_spin_moment_mu_B": 1, "atoms": [{"atom": "H293", "bonds_angstrom": {"N244": 1.015}, "iao_charge": 0.29}, {"atom": "Si192", "bonds_angstrom": {"N254": 1.695, "N2": 1.733, "Si187": 2.486, "Si188": 2.622}, "bond_angles_degrees": [89.0, 100.7, 103.3, 109.2, 119.3, 135.6], "iao_charge": 0.82, "iao_charge_in_the_clean_stack": 1.43}, {"atom": "N244", "bonds_angstrom": {"H293": 1.015, "Si219": 1.743, "Si221": 1.749}, "bond_angles_degrees": [101.9, 109.6, 145.3], "iao_charge": -1.0, "iao_charge_in_the_clean_stack": -1.06}], "new_bonds_angstrom": {"Si188–Si192": 2.62, "N244–H293": 1.02}, "broken_bonds_angstrom": {"Si192–N244": 3.25}, "largest_move_of_a_host_atom_angstrom": {"within 5 Å": 0.81, "beyond": 0.31}, "hirshfeld_spins": {"Si192": 0.24, "Si188": 0.17, "Si187": 0.13, "N254": 0.07}, "hyperfine_couplings_MHz": [{"atom": "Si187", "isotope": "Si-29", "isotropic": -143.7, "principal_values": [-177.7, -127.3, -126.1]}, {"atom": "Si188", "isotope": "Si-29", "isotropic": -131.4, "principal_values": [-172.9, -110.9, -110.4]}, {"atom": "Si192", "isotope": "Si-29", "isotropic": 53.1, "principal_values": [-11.2, 81.7, 88.9]}, {"atom": "N259", "isotope": "N-14", "isotropic": 12.9, "principal_values": [10.0, 10.2, 18.6]}], "localised_orbitals": [{"eV": 0.24, "spin": "up", "filling": 1.0, "share_on_the_near_atoms": 0.66, "largest_shares": {"Si192": 0.18, "Si188": 0.12, "Si187": 0.1, "N254": 0.08}}, {"eV": 1.7, "spin": "down", "filling": 0.0, "share_on_the_near_atoms": 0.76, "largest_shares": {"Si192": 0.24, "Si188": 0.17, "Si187": 0.13, "N254": 0.07}}], "included_correction_for_periodic_images_eV": 0.11}, {"charge": "0", "net_spin_moment_mu_B": 0, "atoms": [{"atom": "H293", "bonds_angstrom": {"N244": 1.014}, "iao_charge": 0.29}, {"atom": "Si192", "bonds_angstrom": {"N254": 1.74, "N2": 1.779, "Si187": 2.383, "Si188": 2.4}, "bond_angles_degrees": [94.0, 101.4, 104.3, 104.7, 120.8, 133.7], "iao_charge": 0.71, "iao_charge_in_the_clean_stack": 1.43}, {"atom": "N244", "bonds_angstrom": {"H293": 1.014, "Si219": 1.739, "Si221": 1.746}, "bond_angles_degrees": [102.0, 109.6, 146.2], "iao_charge": -1.0, "iao_charge_in_the_clean_stack": -1.06}], "new_bonds_angstrom": {"Si187–Si192": 2.38, "Si188–Si192": 2.4, "N244–H293": 1.01}, "broken_bonds_angstrom": {"Si192–N244": 3.34}, "largest_move_of_a_host_atom_angstrom": {"within 5 Å": 0.9, "beyond": 0.26}, "localised_orbitals": [{"eV": 0.8, "spin": "both", "filling": 1.0, "share_on_the_near_atoms": 0.73, "largest_shares": {"Si192": 0.2, "Si188": 0.13, "Si187": 0.12, "N254": 0.1}}], "included_correction_for_periodic_images_eV": 0.0}], "hydrogen's_vibrations_in_r²SCAN": {"charge": "+2", "stretches_with_only_that_bond's_atoms_moving_per_cm": [{"bond": "N1–H293", "length_angstrom": 1.025, "with_H": {"harmonic": 3348, "anharmonic_fundamental": 3176}, "with_D": {"harmonic": 2446, "anharmonic_fundamental": 2354}}], "harmonic_modes_of_its_H_with_all_other_atoms_held_per_cm": [955, 1001, 3243], "their_zero_point_energy_eV": {"H": 0.322, "D": 0.228}}, "higher_forms_with_the_passivant": {"charge +2": {"HSE06": [{"eV_higher": 1.6, "net_spin_moment_mu_B": 0, "new_bonds_angstrom": {"N7–Si188": 1.91, "Si187–Si192": 2.39, "N244–H293": 1.03}}], "r²SCAN": [{"eV_higher": 0.55, "net_spin_moment_mu_B": 0, "new_bonds_angstrom": {"N1–H293": 1.02, "N7–Si188": 1.91, "Si187–Si192": 2.39}}, {"eV_higher": 0.75, "net_spin_moment_mu_B": 0, "new_bonds_angstrom": {"N7–Si188": 1.92, "Si187–Si226": 2.35, "Si192–N251": 1.83, "N251–H293": 1.06}, "broken_bonds_angstrom": {"Si226–N251": 3.49}}, {"eV_higher": 1.13, "net_spin_moment_mu_B": 0, "new_bonds_angstrom": {"N7–Si188": 1.92, "Si187–Si226": 2.34, "Si192–N251": 1.74, "N254–H293": 1.04}, "broken_bonds_angstrom": {"Si226–N251": 3.35}}, {"eV_higher": 1.29, "net_spin_moment_mu_B": 0, "new_bonds_angstrom": {"N7–Si188": 1.91, "Si187–Si192": 2.38, "N254–H293": 1.05}}, {"eV_higher": 1.48, "net_spin_moment_mu_B": 0, "new_bonds_angstrom": {"N7–Si188": 1.91, "Si187–Si192": 2.39, "N244–H293": 1.03}}, {"eV_higher": 1.66, "net_spin_moment_mu_B": 0, "new_bonds_angstrom": {"N7–Si188": 1.91, "N177–Si195": 1.78, "Si187–Si192": 2.39, "Si195–N283": 1.92, "N259–H293": 1.01}, "broken_bonds_angstrom": {"N177–Si223": 2.55, "Si195–N259": 3.39}}, {"eV_higher": 1.73, "net_spin_moment_mu_B": 0, "new_bonds_angstrom": {"N7–Si188": 1.9, "Si187–Si192": 2.4, "N258–H293": 1.03}}, {"eV_higher": 1.83, "net_spin_moment_mu_B": 0, "new_bonds_angstrom": {"N7–Si188": 1.9, "Si187–Si226": 2.34, "Si192–N251": 1.77, "N292–H293": 1.04}, "broken_bonds_angstrom": {"Si226–N251": 3.39}}, {"eV_higher": 1.94, "net_spin_moment_mu_B": 0, "new_bonds_angstrom": {"N7–Si188": 1.91, "Si187–H293": 1.65, "Si192–H293": 1.61}}, {"eV_higher": 2.05, "net_spin_moment_mu_B": 0, "new_bonds_angstrom": {"N7–Si188": 1.88, "Si187–Si192": 2.33, "N292–H293": 1.04}}, {"eV_higher": 2.45, "net_spin_moment_mu_B": 0, "new_bonds_angstrom": {"N4–H293": 1.03, "N7–Si188": 1.79, "Si187–Si192": 2.39}}]}, "charge +1": {"HSE06": [{"eV_higher": 0.29, "net_spin_moment_mu_B": 1, "new_bonds_angstrom": {"Si187–Si192": 2.37, "N254–H293": 1.04}}], "r²SCAN": [{"eV_higher": 0.37, "net_spin_moment_mu_B": 1, "new_bonds_angstrom": {"Si187–Si192": 2.37, "N254–H293": 1.05}}, {"eV_higher": 0.71, "net_spin_moment_mu_B": 1, "new_bonds_angstrom": {"Si188–H293": 1.54}}]}, "charge 0": {"HSE06": [{"eV_higher": 0.15, "net_spin_moment_mu_B": 0, "new_bonds_angstrom": {"Si187–Si192": 2.37, "Si188–H293": 1.47}}], "r²SCAN": [{"eV_higher": 0.11, "net_spin_moment_mu_B": 0, "new_bonds_angstrom": {"Si187–Si192": 2.37, "Si188–H293": 1.47}}, {"eV_higher": 1.04, "net_spin_moment_mu_B": 0, "new_bonds_angstrom": {"Si187–Si192": 2.36, "Si188–Si192": 2.41, "N254–H293": 1.04}, "broken_bonds_angstrom": {"Si192–N244": 3.27}}, {"eV_higher": 1.31, "net_spin_moment_mu_B": 0, "new_bonds_angstrom": {"Si187–Si192": 2.36, "Si188–Si192": 2.4, "N249–H293": 1.03}, "broken_bonds_angstrom": {"Si192–N244": 3.29}}, {"eV_higher": 1.47, "net_spin_moment_mu_B": 0, "new_bonds_angstrom": {"Si187–Si192": 2.42, "Si188–Si192": 2.39, "N258–H293": 1.03}, "broken_bonds_angstrom": {"Si192–N244": 3.42}}, {"eV_higher": 1.77, "net_spin_moment_mu_B": 0, "new_bonds_angstrom": {"Si187–Si192": 2.31, "Si223–N250": 2.18, "N254–H293": 1.05}}]}}, "charges_tried_and_not_held_with_the_passivant": {"r²SCAN": {"+4": "a hole lay in the stack's own filled states, wholly or in part", "+3": "the charge or a change of bonds went elsewhere in the stack", "−2": "an electron lay in the stack's own empty states, wholly or in part"}}, "run_times": ["r²SCAN relaxation in our DFT code, 46 runs (291 to 293 atoms): 60 to 861 s each on 16 vCPUs (AMD EPYC, AMD EPYC 9755, Intel Xeon).", "search of the defect's forms with the learned potential PET-MAD, 6 runs (291 to 293 atoms): 298 to 881 s each on 16 vCPUs (AMD EPYC, Intel Xeon).", "r²SCAN single point with a search for lower states in our DFT code, 8 runs (291 to 293 atoms): 124 to 388 s each on 16 vCPUs (AMD EPYC, Intel Xeon).", "r²SCAN rough single points on the proposed forms in our DFT code, 15 runs (291 to 293 atoms): 24 to 263 s each on 16 vCPUs (AMD EPYC, AMD EPYC 9755, Intel Xeon, Intel Xeon 6975P-C).", "relaxations with a learned potential, and not DFT, 17 runs (291 to 293 atoms): 5 to 16 s each on one shared H100.", "HSE06 relaxation in our DFT code, 3 runs (291 to 292 atoms): 520 to 2,196 s each on 16 vCPUs (AMD EPYC, Intel Xeon).", "HSE06 single point with a search for lower states in our DFT code (292 atoms): 599 s on 32 vCPUs (AMD EPYC).", "HSE06 relaxation in our DFT code (291 atoms): 447 s on 32 vCPUs (AMD EPYC).", "HSE06 single point with a search for lower states in our DFT code, 9 runs (291 to 292 atoms): 38 to 51 s each on one H100.", "r²SCAN relaxation in our DFT code, 39 runs (291 to 292 atoms): 12 to 28 s each on one H100.", "r²SCAN single point with a search for lower states in our DFT code, 6 runs (291 to 292 atoms): 13 to 16 s each on one H100.", "HSE06 relaxation in our DFT code, 7 runs (291 to 292 atoms): 17 to 40 s each on one H100.", "HISS single point with a search for lower states in our DFT code, 6 runs (291 to 292 atoms): 52 to 67 s each on one H100.", "HISS single point with a search for lower states in our DFT code (292 atoms): 620 s on 32 vCPUs (AMD EPYC).", "TASK single point with a search for lower states in our DFT code, 6 runs (291 to 292 atoms): 13 to 21 s each on one H100.", "TASK single point with a search for lower states in our DFT code (292 atoms): 135 s on 16 vCPUs (AMD EPYC).", "r²SCAN displacements of hydrogen in our DFT code (292 atoms): 957 s on 16 vCPUs (AMD EPYC 9755).", "HSE06 relaxation in our DFT code, 3 runs (293 atoms): 15 to 26 s each on one H200.", "HSE06 single point with a search for lower states in our DFT code, 3 runs (293 atoms): 36 to 49 s each on one H200."]}